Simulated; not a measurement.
{"formula": "Y3AuGa3Ge2", "space_group": "P-62m", "property": "relaxed structure and formation energy", "method": {"name": "r²SCAN", "program": "dft", "known_error": "On alloys and other crystals with few anions or none in our tests, it missed measured formation enthalpies by 0.05 eV per atom and volumes by 1.5% on average. Its competing phases and elements may have used any of our builds. Put on one zero, their energies agreed within 0.13 meV per atom in nine of ten, but about one magnetic run in fifty ended in another state."}, "notes": ["A learned potential took the relaxation's first steps, and DFT finished it. No distortion of lower symmetry was looked for, except any that an order of spins or orbitals brings, so the crystal may be unstable against one.", "The values with spin–orbit coupling rest on a further run, with no atom moved. All the others leave it out.", "The hull is built from a list of measured and predicted phases of these elements, in the same method. Most of those were relaxed by a learned potential and then loosely by DFT, which in a few left the potential's cell as it was.", "In our tests the cohesive energies of 22 transition metals missed by 0.4 eV per atom on average, and a compound carries its elements' errors in proportion.", "The states at the Fermi level are averaged over about 0.1 eV.", "The formation energy is relative to hcp Y (ferromagnetic in r²SCAN, unlike the real metal; the moments lower that metal by about 40 meV per Y atom), fcc Au, α-Ga and diamond Ge.", "Our list of phases has no other structure of this formula, so none was compared."], "structure": {"cell": {"a": 7.077, "c": 4.234}, "sites": [["Y", "3f", 0.4112, 0, 0], ["Au", "1a", 0, 0, 0], ["Ga", "3g", 0.7578, 0, 0.5], ["Ge", "2d", "1/3", "2/3", 0.5]], "relaxed_in": "r²SCAN", "before_relaxation": {"source": "a calculated one from the Alexandria database", "space_group": "P-62m", "cell": {"a": 7.147, "c": 4.249}, "sites": [["Y", "3f", 0.4112, 0, 0], ["Au", "1a", 0, 0, 0], ["Ga", "3g", 0.7554, 0, 0.5], ["Ge", "2d", "1/3", "2/3", 0.5]]}}, "values": {"formation_energy_eV_per_atom": -0.745, "energy_above_hull_meV_per_atom": 67, "cohesive_energy_eV_per_atom": 4.31, "band_gap_eV": 0.0, "states_at_fermi_level_per_eV_per_atom": 0.47, "unenhanced_sommerfeld_coefficient_mJ_per_K2_per_mol_of_atoms": 1.11, "density_g_per_cm3": 7.4, "volume_Å3_per_atom": 20.41, "magnetic_order": "none", "formation_energy_with_spin_orbit_eV_per_atom": -0.753, "band_gap_with_spin_orbit_eV": 0.0, "states_at_fermi_level_with_spin_orbit_per_eV_per_atom": 0.48, "dimensions_of_bonding": 3, "is_polar": false, "nearest_neighbours_Å": {"Au–Ga": 2.72, "Ga–Ge": 2.74, "Y–Au": 2.91}, "neighbours": {"Y": "1 Au at 2.91 Å, 4 Ge at 3.01 Å and 6 Ga (2 at 3.24 and 4 at 3.30 Å)", "Au": "6 Ga at 2.72 Å and 3 Y at 2.91 Å", "Ga": "2 Au at 2.72 Å, 2 Ge at 2.74 Å, 2 Ga at 2.97 Å and 6 Y (2 at 3.24 and 4 at 3.30 Å)", "Ge": "3 Ga at 2.74 Å and 6 Y at 3.01 Å"}, "shortest_distances_of_other_pairs_Å": {"Y–Y": 3.7}, "lowest_mixture_of_other_formulas": [{"formula": "Y2Ga3Ge", "space_group": "Pmm2", "share_of_atoms": 0.667, "formation_energy_eV_per_atom": -0.758, "structure_is_from": "Alexandria"}, {"formula": "YAuGe", "space_group": "P6_3mc", "share_of_atoms": 0.333, "formation_energy_eV_per_atom": -0.919, "structure_is_from": "the Materials Project"}], "energy_above_that_mixture_meV_per_atom": 67}, "notes_on_the_results": {"notes": ["No lower state came from starting with parallel or opposed spins."]}, "run_times": {"relaxation_and_ground_state": ["The learned potential PET-MAD, first guess at the structure, which DFT may not use (9 atoms): 13 s on 4 vCPUs (AMD EPYC).", "r²SCAN single point, 11 runs: from 10 s (9 atoms, 225 k-points, light settings) to 33 s (18 atoms, 5×5×5 k-mesh, spin-polarised, light settings) on 4 vCPUs (AMD EPYC), summing to 3.4 min.", "r²SCAN single point, 3 runs (18 atoms, spin-polarised, light settings): from 26 s (180 k-points) to 36 s (162 k-points) on 16 vCPUs (AMD EPYC), summing to 89 s.", "r²SCAN relaxation (9 atoms, 243 k-points, 4 steps): 26 s on 4 vCPUs (AMD EPYC).", "r²SCAN single point with band energies (9 atoms, 324 k-points, bands at 134 k-points): 9 s on 16 vCPUs (AMD EPYC).", "r²SCAN single point with density of states (9 atoms, 112 k-points, 896-point k-mesh for the density of states): 19 s on 4 vCPUs (AMD EPYC).", "r²SCAN+SOC single point with density of states (9 atoms, 112 k-points, 896-point k-mesh for the density of states): 19 s on 16 vCPUs (AMD EPYC).", "Together these used 49 vCPU-minutes."]}}